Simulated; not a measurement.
{"material": "amorphous Ti₀.₇Hf₀.₃O₂ on Ge", "family": "amorphous insulators on silicon, germanium and other cubic channels", "design": {"channel": "Ge", "host": "Ti", "guest": "Hf", "share": 0.3, "nitrogen": 0}, "what": "one periodic stack of amorphous Ti₀.₇Hf₀.₃O₂ and Ge(001), with two interfaces", "formula": "Hf13Ti30Ge88O102", "method": "A stack is periodic, with two abrupt interfaces on Ge(001), and has no native oxide, interlayer, hydrogen or fixed charge. The insulator has just enough extra anions to take the electrons of the faces' cut bonds. The insulator was melted and quenched between the faces by the learned potential PET-MAD, with every mass set to 25 u, under restraints that keep the channel whole, its back bonds free of anions, the anions apart and the film unpolarised. Then r²SCAN relaxed it for up to about eight steps at one k-point, with the channel's inner planes held, and lined up the two sides by the potentials at their atoms. The insulator's edges are medians over 6 cells of the glass alone, which PET-MAD quenched and r²SCAN relaxed. They are from PBE0 with 1/ε∞ of exact exchange, in one snapshot of PET-MAD's zero-point and 300 K vibrations. The channel's edges are HSE06's at r²SCAN's lattice, with the valence edge raised as spin–orbit coupling raises r²SCAN's. The code is our DFT code, but for the channel's lattice and spin–orbit shift and the glass's ε∞, which are VASP's.", "check_against_measurements": {"summary": "This method failed its check, against internal photoemission from one group on 12 channels and photoemission from seven groups on silicon. Between channels, a change in the insulator's conduction edge over the channel's valence edge was 0.68 eV off (root mean square), where 0.5 was allowed and predicting no change gives 0.70. A change of insulator was 0.69 eV off for electrons, against 0.64, and 0.87 for holes, against 0.92. Without silica, both were about twice as far off as predicting no change. Against internal photoemission, the conduction edges of insulators other than silica lay 0.5 eV too low on silicon, on average, and 0.5 eV too high on germanium. Barriers for holes were 0.7 eV too high on average, and Al₂O₃'s and HfO₂'s on silicon 0.9 to 2.3 eV too high. Nine of the alloy channels weren't compared, SiGe among them. The channel's gap, which the barrier for electrons subtracts, is unchecked, as are the density, the permittivity and the bonds.", "properties": {}}, "caveats": ["The potential feels no long-range field, and it sets where the ions near the interface end up, and so the interface's dipole. Melting eight pairs again in r²SCAN moved their mean barriers by up to 0.7 eV, and the standard errors leave that out.", "A stack has a gap if r²SCAN gives it over 0.3 eV at its one k-point. The others are averaged in, and the mean is unsound if they are the majority.", "By our own rule, a cell is partly crystallised if its cations' strongest Bragg peak is over half a perfect crystal's. Glassy ones have 0.15 to 0.4 of it, and some lie between.", "The hybrid's gaps of these glasses can miss those of real films by about 2 eV either way. Silica's is 9.9 eV against a measured 8.9 (Afanas'ev and Stesmans, 2000)."], "this_stack": {"electron_barrier_ev": 1.524, "hole_barrier_ev": 2.774, "r2scan_gap_at_one_k_point_ev": 0.913}, "mean_of_all_stacks": {"electron_barrier_ev": 1.315, "hole_barrier_ev": 2.983, "percent_with_a_gap": 90.0}, "partly_crystallised": false, "strongest_bragg_peak_of_the_cations": 0.249, "mean_atom_of_the_channel_faces": {"bonds_to_insulator_anions": 2.062, "bonds_to_insulator_cations": 0.0, "bonds_along_the_face": 0.0, "share_with_under_four_bonds": 0.0}, "largest_force_left_ev_angstrom": 0.086, "quench_ps": 14.1, "structure_from_learned_potential": {"lattice_angstrom": [[11.361, 0.0, 0.0], [0.0, 11.361, 0.0], [0.0, 0.0, 32.802]], "sites_fractional": [["Ge", 0.0377, 0.0252, 0.4266], ["Ge", 0.2322, 0.2386, 0.4362], ["Ge", 0.9813, 0.4747, 0.438], ["Ge", 0.2729, 0.7772, 0.4247], ["Ge", 0.4714, 0.9842, 0.4292], ["Ge", 0.7658, 0.2704, 0.4358], ["Ge", 0.5202, 0.53, 0.4351], ["Ge", 0.7338, 0.7342, 0.436], ["Ge", 0.1231, 0.3757, 0.3918], ["Ge", 0.3705, 0.1331, 0.3893], ["Ge", 0.1345, 0.8847, 0.3827], ["Ge", 0.3819, 0.6278, 0.3882], ["Ge", 0.6267, 0.3812, 0.3927], ["Ge", 0.8757, 0.1292, 0.3921], ["Ge", 0.6267, 0.8766, 0.3917], ["Ge", 0.8785, 0.6247, 0.3939], ["Ge", 0.9999, 0.2517, 0.3473], ["Ge", 0.2577, 0.0091, 0.343], ["Ge", 0.0001, 0.75, 0.3478], ["Ge", 0.2504, 0.5001, 0.3482], ["Ge", 0.503, 0.2552, 0.3484], ["Ge", 0.7521, 0.0017, 0.3486], ["Ge", 0.5051, 0.7533, 0.346], ["Ge", 0.7528, 0.503, 0.3481], ["Ge", 0.125, 0.125, 0.3031], ["Ge", 0.375, 0.375, 0.3031], ["Ge", 0.125, 0.625, 0.3031], ["Ge", 0.375, 0.875, 0.3031], ["Ge", 0.625, 0.125, 0.3031], ["Ge", 0.875, 0.375, 0.3031], ["Ge", 0.625, 0.625, 0.3031], ["Ge", 0.875, 0.875, 0.3031], ["Ge", 0.0, 0.0, 0.2598], ["Ge", 0.25, 0.25, 0.2598], ["Ge", 0.0, 0.5, 0.2598], ["Ge", 0.25, 0.75, 0.2598], ["Ge", 0.5, 0.0, 0.2598], ["Ge", 0.75, 0.25, 0.2598], ["Ge", 0.5, 0.5, 0.2598], ["Ge", 0.75, 0.75, 0.2598], ["Ge", 0.125, 0.375, 0.2165], ["Ge", 0.375, 0.125, 0.2165], ["Ge", 0.125, 0.875, 0.2165], ["Ge", 0.375, 0.625, 0.2165], ["Ge", 0.625, 0.375, 0.2165], ["Ge", 0.875, 0.125, 0.2165], ["Ge", 0.625, 0.875, 0.2165], ["Ge", 0.875, 0.625, 0.2165], ["Ge", 0.0, 0.25, 0.1732], ["Ge", 0.25, 0.0, 0.1732], ["Ge", 0.0, 0.75, 0.1732], ["Ge", 0.25, 0.5, 0.1732], ["Ge", 0.5, 0.25, 0.1732], ["Ge", 0.75, 0.0, 0.1732], ["Ge", 0.5, 0.75, 0.1732], ["Ge", 0.75, 0.5, 0.1732], ["Ge", 0.125, 0.125, 0.1299], ["Ge", 0.375, 0.375, 0.1299], ["Ge", 0.125, 0.625, 0.1299], ["Ge", 0.375, 0.875, 0.1299], ["Ge", 0.625, 0.125, 0.1299], ["Ge", 0.875, 0.375, 0.1299], ["Ge", 0.625, 0.625, 0.1299], ["Ge", 0.875, 0.875, 0.1299], ["Ge", 0.998, 0.0027, 0.0865], ["Ge", 0.2479, 0.2522, 0.0849], ["Ge", 0.0067, 0.4979, 0.0859], ["Ge", 0.2503, 0.7482, 0.0855], ["Ge", 0.5045, 0.998, 0.0858], ["Ge", 0.7453, 0.2516, 0.0875], ["Ge", 0.5017, 0.5021, 0.0857], ["Ge", 0.7447, 0.7517, 0.0871], ["Ge", 0.1388, 0.3882, 0.0384], ["Ge", 0.3766, 0.1229, 0.0446], ["Ge", 0.1263, 0.8807, 0.0441], ["Ge", 0.3907, 0.6378, 0.0423], ["Ge", 0.6313, 0.3797, 0.0427], ["Ge", 0.8681, 0.1278, 0.0454], ["Ge", 0.6303, 0.8764, 0.0407], ["Ge", 0.8738, 0.6262, 0.0475], ["Ge", 0.9799, 0.2728, 0.0071], ["Ge", 0.2628, 0.9903, 0.0001], ["Ge", 0.9838, 0.7628, 0.0061], ["Ge", 0.3032, 0.4894, 0.9942], ["Ge", 0.492, 0.2602, 0.004], ["Ge", 0.7829, 0.98, 0.9971], ["Ge", 0.4786, 0.7929, 0.9925], ["Ge", 0.7762, 0.491, 0.9994], ["O", 0.0478, 0.5109, 0.8106], ["O", 0.0201, 0.0995, 0.8927], ["O", 0.9671, 0.6911, 0.7714], ["Ti", 0.2733, 0.1849, 0.733], ["Ti", 0.916, 0.8693, 0.5048], ["O", 0.9976, 0.2306, 0.6424], ["O", 0.7866, 0.9109, 0.5955], ["O", 0.4067, 0.894, 0.7024], ["O", 0.6025, 0.0637, 0.6673], ["Ti", 0.7356, 0.9854, 0.7102], ["O", 0.2039, 0.7088, 0.4655], ["O", 0.8751, 0.3688, 0.4539], ["O", 0.4529, 0.4887, 0.4815], ["O", 0.8946, 0.628, 0.8765], ["O", 0.1634, 0.7314, 0.8305], ["O", 0.4539, 0.5085, 0.736], ["O", 0.8571, 0.5816, 0.7126], ["Ti", 0.4067, 0.6368, 0.9113], ["Ti", 0.5174, 0.3554, 0.736], ["O", 0.9576, 0.3829, 0.8855], ["Ti", 0.1258, 0.1659, 0.9309], ["Ti", 0.5724, 0.1614, 0.5088], ["O", 0.3331, 0.1269, 0.6858], ["O", 0.7483, 0.453, 0.8724], ["O", 0.7835, 0.2402, 0.9241], ["O", 0.2915, 0.6769, 0.7214], ["Ti", 0.0545, 0.419, 0.5479], ["O", 0.8929, 0.8726, 0.9821], ["O", 0.2784, 0.3084, 0.481], ["Hf", 0.7771, 0.2822, 0.769], ["Ti", 0.0501, 0.1238, 0.7775], ["Ti", 0.7984, 0.9766, 0.8106], ["O", 0.8637, 0.0374, 0.6702], ["O", 0.1776, 0.8739, 0.7575], ["O", 0.734, 0.1212, 0.8088], ["Ti", 0.643, 0.8975, 0.9153], ["Ti", 0.2736, 0.8271, 0.8535], ["O", 0.2005, 0.975, 0.8579], ["O", 0.3892, 0.8633, 0.8168], ["O", 0.8711, 0.0104, 0.5241], ["O", 0.0383, 0.8386, 0.8987], ["O", 0.7378, 0.0159, 0.947], ["O", 0.4731, 0.2752, 0.5257], ["Ti", 0.1961, 0.5756, 0.8293], ["Ti", 0.6448, 0.1556, 0.9181], ["Ti", 0.9573, 0.5407, 0.7585], ["O", 0.4049, 0.4605, 0.5795], ["Ti", 0.7705, 0.0384, 0.566], ["O", 0.5428, 0.8931, 0.9558], ["O", 0.5529, 0.1899, 0.9614], ["O", 0.207, 0.1525, 0.7941], ["O", 0.484, 0.709, 0.7774], ["Hf", 0.6972, 0.6293, 0.8861], ["O", 0.7637, 0.7683, 0.9203], ["O", 0.4235, 0.1185, 0.8375], ["Hf", 0.0049, 0.855, 0.7484], ["Ti", 0.4326, 0.5592, 0.7921], ["O", 0.6214, 0.0625, 0.5488], ["O", 0.2249, 0.0574, 0.9533], ["O", 0.5522, 0.2685, 0.6077], ["Ti", 0.0648, 0.742, 0.5941], ["O", 0.1452, 0.3828, 0.5916], ["O", 0.9424, 0.2236, 0.7916], ["O", 0.0311, 0.5645, 0.5636], ["O", 0.7935, 0.7883, 0.4819], ["O", 0.6252, 0.5047, 0.65], ["O", 0.766, 0.2913, 0.6586], ["O", 0.9241, 0.3371, 0.5618], ["O", 0.0111, 0.1679, 0.9697], ["Ti", 0.9283, 0.741, 0.9167], ["Ti", 0.5376, 0.3975, 0.8652], ["O", 0.111, 0.2142, 0.7276], ["O", 0.599, 0.2577, 0.8776], ["O", 0.0046, 0.035, 0.7322], ["O", 0.1298, 0.1279, 0.4528], ["O", 0.2164, 0.2262, 0.8811], ["Ti", 0.8298, 0.3851, 0.9189], ["O", 0.2997, 0.5296, 0.9399], ["O", 0.3902, 0.3742, 0.8813], ["O", 0.0015, 0.6759, 0.9607], ["Hf", 0.9893, 0.6106, 0.6691], ["O", 0.8442, 0.9347, 0.8627], ["O", 0.3334, 0.3301, 0.7351], ["O", 0.7841, 0.1508, 0.7286], ["O", 0.9209, 0.7035, 0.6218], ["O", 0.9997, 0.9157, 0.4623], ["O", 0.9888, 0.7876, 0.6927], ["O", 0.1374, 0.6297, 0.6364], ["Hf", 0.8858, 0.8752, 0.6447], ["O", 0.0201, 0.7746, 0.5345], ["O", 0.0866, 0.5253, 0.7186], ["O", 0.6364, 0.918, 0.8141], ["Ti", 0.5605, 0.7809, 0.8241], ["Ti", 0.6541, 0.1903, 0.6372], ["Hf", 0.76, 0.4546, 0.6857], ["Ti", 0.4637, 0.0385, 0.7022], ["O", 0.504, 0.0627, 0.4734], ["O", 0.321, 0.7708, 0.9024], ["O", 0.5609, 0.7712, 0.8825], ["O", 0.1678, 0.321, 0.9472], ["O", 0.3668, 0.6158, 0.8443], ["O", 0.991, 0.9844, 0.808], ["O", 0.8222, 0.9149, 0.7585], ["O", 0.8439, 0.4538, 0.7957], ["Ti", 0.9168, 0.4852, 0.8452], ["Ti", 0.2709, 0.1191, 0.8439], ["O", 0.6742, 0.4116, 0.7374], ["O", 0.5944, 0.0, 0.7411], ["O", 0.5833, 0.2425, 0.7724], ["O", 0.6978, 0.2224, 0.4808], ["O", 0.6281, 0.6301, 0.4535], ["O", 0.782, 0.1711, 0.5988], ["Ti", 0.8929, 0.3117, 0.6161], ["O", 0.5251, 0.3037, 0.6847], ["O", 0.4832, 0.6711, 0.9578], ["O", 0.3257, 0.4784, 0.656], ["O", 0.5437, 0.5401, 0.8953], ["O", 0.8879, 0.3836, 0.9807], ["Hf", 0.243, 0.5258, 0.5976], ["Hf", 0.2717, 0.5087, 0.716], ["Ti", 0.3731, 0.3983, 0.5165], ["O", 0.3965, 0.3672, 0.9833], ["O", 0.2298, 0.4899, 0.5304], ["Hf", 0.9436, 0.183, 0.6985], ["O", 0.4021, 0.0871, 0.7556], ["O", 0.75, 0.5222, 0.9469], ["O", 0.7448, 0.8526, 0.6826], ["O", 0.2183, 0.6923, 0.5679], ["Hf", 0.1379, 0.6434, 0.5147], ["O", 0.1675, 0.497, 0.8761], ["Hf", 0.3386, 0.8167, 0.7503], ["Ti", 0.0061, 0.9672, 0.8663], ["O", 0.3353, 0.855, 0.9907], ["O", 0.3738, 0.8755, 0.4482], ["Hf", 0.5493, 0.0831, 0.7956], ["O", 0.0496, 0.8838, 0.6129], ["Hf", 0.4876, 0.4152, 0.6337], ["O", 0.6007, 0.0256, 0.8871], ["O", 0.675, 0.6713, 0.8274], ["O", 0.9037, 0.4636, 0.6435], ["Ti", 0.2454, 0.3873, 0.9045], ["O", 0.5249, 0.4411, 0.811], ["O", 0.8901, 0.3466, 0.7234], ["O", 0.2723, 0.5175, 0.7827], ["O", 0.0371, 0.5093, 0.4869]]}, "structure_after_r2scan": {"lattice_angstrom": [[11.361, 0.0, 0.0], [0.0, 11.361, 0.0], [0.0, 0.0, 32.802]], "sites_fractional": [["Ge", 0.0363, 0.0224, 0.426], ["Ge", 0.2316, 0.2343, 0.4337], ["Ge", 0.9793, 0.4708, 0.4361], ["Ge", 0.2714, 0.7748, 0.4247], ["Ge", 0.4691, 0.9808, 0.4274], ["Ge", 0.7651, 0.2678, 0.434], ["Ge", 0.5194, 0.5286, 0.4337], ["Ge", 0.7316, 0.7314, 0.4342], ["Ge", 0.1229, 0.374, 0.3911], ["Ge", 0.3699, 0.1292, 0.388], ["Ge", 0.1328, 0.8814, 0.3829], ["Ge", 0.3797, 0.6265, 0.388], ["Ge", 0.6249, 0.3789, 0.3922], ["Ge", 0.8743, 0.1258, 0.3918], ["Ge", 0.6259, 0.8749, 0.3914], ["Ge", 0.8772, 0.6229, 0.3936], ["Ge", 0.999, 0.2496, 0.3467], ["Ge", 0.2549, 0.006, 0.3423], ["Ge", 0.9986, 0.7482, 0.347], ["Ge", 0.2496, 0.4991, 0.3472], ["Ge", 0.5018, 0.2534, 0.3472], ["Ge", 0.7509, 0.0001, 0.3476], ["Ge", 0.5037, 0.7519, 0.3456], ["Ge", 0.7516, 0.5015, 0.3474], ["Ge", 0.125, 0.125, 0.3031], ["Ge", 0.375, 0.375, 0.3031], ["Ge", 0.125, 0.625, 0.3031], ["Ge", 0.375, 0.875, 0.3031], ["Ge", 0.625, 0.125, 0.3031], ["Ge", 0.875, 0.375, 0.3031], ["Ge", 0.625, 0.625, 0.3031], ["Ge", 0.875, 0.875, 0.3031], ["Ge", 0.0, 0.0, 0.2598], ["Ge", 0.25, 0.25, 0.2598], ["Ge", 0.0, 0.5, 0.2598], ["Ge", 0.25, 0.75, 0.2598], ["Ge", 0.5, 0.0, 0.2598], ["Ge", 0.75, 0.25, 0.2598], ["Ge", 0.5, 0.5, 0.2598], ["Ge", 0.75, 0.75, 0.2598], ["Ge", 0.125, 0.375, 0.2165], ["Ge", 0.375, 0.125, 0.2165], ["Ge", 0.125, 0.875, 0.2165], ["Ge", 0.375, 0.625, 0.2165], ["Ge", 0.625, 0.375, 0.2165], ["Ge", 0.875, 0.125, 0.2165], ["Ge", 0.625, 0.875, 0.2165], ["Ge", 0.875, 0.625, 0.2165], ["Ge", 0.0, 0.25, 0.1732], ["Ge", 0.25, 0.0, 0.1732], ["Ge", 0.0, 0.75, 0.1732], ["Ge", 0.25, 0.5, 0.1732], ["Ge", 0.5, 0.25, 0.1732], ["Ge", 0.75, 0.0, 0.1732], ["Ge", 0.5, 0.75, 0.1732], ["Ge", 0.75, 0.5, 0.1732], ["Ge", 0.125, 0.125, 0.1299], ["Ge", 0.375, 0.375, 0.1299], ["Ge", 0.125, 0.625, 0.1299], ["Ge", 0.375, 0.875, 0.1299], ["Ge", 0.625, 0.125, 0.1299], ["Ge", 0.875, 0.375, 0.1299], ["Ge", 0.625, 0.625, 0.1299], ["Ge", 0.875, 0.875, 0.1299], ["Ge", 0.997, 0.002, 0.0869], ["Ge", 0.2486, 0.2511, 0.0849], ["Ge", 0.0067, 0.4965, 0.0859], ["Ge", 0.2496, 0.7471, 0.086], ["Ge", 0.504, 0.998, 0.0861], ["Ge", 0.7462, 0.2508, 0.0877], ["Ge", 0.5019, 0.5004, 0.0856], ["Ge", 0.7441, 0.7518, 0.0875], ["Ge", 0.1362, 0.3832, 0.0376], ["Ge", 0.3752, 0.1202, 0.0437], ["Ge", 0.1235, 0.8776, 0.0445], ["Ge", 0.3872, 0.6345, 0.0424], ["Ge", 0.6304, 0.3757, 0.0418], ["Ge", 0.8674, 0.1266, 0.0451], ["Ge", 0.6271, 0.8742, 0.0407], ["Ge", 0.8727, 0.6253, 0.0478], ["Ge", 0.9787, 0.2687, 0.0061], ["Ge", 0.2607, 0.9829, 0.0011], ["Ge", 0.9788, 0.7636, 0.0066], ["Ge", 0.2999, 0.4843, 0.9963], ["Ge", 0.4914, 0.2555, 0.0028], ["Ge", 0.778, 0.9798, 0.9984], ["Ge", 0.4756, 0.786, 0.9944], ["Ge", 0.7757, 0.4899, 0.0005], ["O", 0.039, 0.4998, 0.8125], ["O", 0.0204, 0.0892, 0.8892], ["O", 0.9603, 0.677, 0.7713], ["Ti", 0.2686, 0.1661, 0.7321], ["Ti", 0.9175, 0.8631, 0.5039], ["O", 0.9904, 0.2147, 0.6415], ["O", 0.775, 0.8982, 0.5953], ["O", 0.4033, 0.874, 0.7022], ["O", 0.5957, 0.0472, 0.6667], ["Ti", 0.7315, 0.9679, 0.7098], ["O", 0.204, 0.7063, 0.4661], ["O", 0.8736, 0.3661, 0.4524], ["O", 0.4497, 0.4865, 0.48], ["O", 0.8863, 0.6178, 0.8778], ["O", 0.1559, 0.7108, 0.8314], ["O", 0.4495, 0.4872, 0.7366], ["O", 0.853, 0.5642, 0.7125], ["Ti", 0.4024, 0.6248, 0.9138], ["Ti", 0.5141, 0.3353, 0.7348], ["O", 0.9492, 0.3749, 0.8852], ["Ti", 0.1209, 0.1536, 0.9306], ["Ti", 0.5728, 0.157, 0.5065], ["O", 0.3278, 0.1071, 0.6853], ["O", 0.7372, 0.4438, 0.8747], ["O", 0.7729, 0.2401, 0.9288], ["O", 0.2906, 0.6553, 0.7229], ["Ti", 0.0521, 0.4071, 0.5475], ["O", 0.8901, 0.8763, 0.9841], ["O", 0.2807, 0.3022, 0.4788], ["Hf", 0.773, 0.2649, 0.7683], ["Ti", 0.0463, 0.1074, 0.7769], ["Ti", 0.7944, 0.9573, 0.8101], ["O", 0.8601, 0.0177, 0.67], ["O", 0.1748, 0.8543, 0.7564], ["O", 0.7314, 0.1021, 0.8076], ["Ti", 0.6374, 0.889, 0.9166], ["Ti", 0.2694, 0.805, 0.8526], ["O", 0.1967, 0.9551, 0.856], ["O", 0.3831, 0.8438, 0.8152], ["O", 0.8724, 0.001, 0.5257], ["O", 0.0373, 0.8291, 0.8991], ["O", 0.7306, 0.0132, 0.948], ["O", 0.477, 0.2738, 0.5239], ["Ti", 0.1933, 0.5542, 0.8295], ["Ti", 0.6408, 0.1468, 0.9175], ["Ti", 0.9519, 0.5266, 0.7583], ["O", 0.4033, 0.452, 0.5791], ["Ti", 0.764, 0.0262, 0.5654], ["O", 0.5367, 0.8875, 0.9565], ["O", 0.539, 0.1877, 0.9572], ["O", 0.2032, 0.1354, 0.7938], ["O", 0.4835, 0.6892, 0.7775], ["Hf", 0.6904, 0.6223, 0.8895], ["O", 0.7594, 0.7634, 0.9224], ["O", 0.4185, 0.0969, 0.837], ["Hf", 0.002, 0.8389, 0.7475], ["Ti", 0.4289, 0.541, 0.7923], ["O", 0.6191, 0.0514, 0.5451], ["O", 0.2138, 0.043, 0.954], ["O", 0.5428, 0.2526, 0.6068], ["Ti", 0.0585, 0.7261, 0.5928], ["O", 0.1446, 0.3707, 0.5906], ["O", 0.9377, 0.2071, 0.7903], ["O", 0.0276, 0.5519, 0.5631], ["O", 0.7943, 0.7885, 0.4795], ["O", 0.6195, 0.4889, 0.6492], ["O", 0.7601, 0.2758, 0.6585], ["O", 0.9233, 0.3224, 0.5616], ["O", 0.9985, 0.1696, 0.9658], ["Ti", 0.9232, 0.7344, 0.9162], ["Ti", 0.5479, 0.3853, 0.8669], ["O", 0.1067, 0.1968, 0.7266], ["O", 0.6106, 0.2417, 0.8726], ["O", 0.0004, 0.0179, 0.7315], ["O", 0.128, 0.1265, 0.4511], ["O", 0.2208, 0.2094, 0.8821], ["Ti", 0.8262, 0.3804, 0.9211], ["O", 0.2939, 0.5214, 0.9418], ["O", 0.4057, 0.3524, 0.8879], ["O", 0.9919, 0.6749, 0.9613], ["Hf", 0.9838, 0.5947, 0.6684], ["O", 0.8442, 0.916, 0.862], ["O", 0.3291, 0.3112, 0.7331], ["O", 0.7785, 0.1343, 0.7275], ["O", 0.9133, 0.6861, 0.6212], ["O", 0.0065, 0.9145, 0.4636], ["O", 0.9816, 0.7713, 0.6921], ["O", 0.1312, 0.6131, 0.636], ["Hf", 0.8762, 0.8565, 0.6433], ["O", 0.0145, 0.7605, 0.5335], ["O", 0.0821, 0.5105, 0.719], ["O", 0.6313, 0.9011, 0.8135], ["Ti", 0.5567, 0.7632, 0.8246], ["Ti", 0.6431, 0.1778, 0.638], ["Hf", 0.7548, 0.4386, 0.6849], ["Ti", 0.4584, 0.0189, 0.7019], ["O", 0.4987, 0.0663, 0.4706], ["O", 0.3166, 0.7567, 0.9024], ["O", 0.5577, 0.7629, 0.8832], ["O", 0.1748, 0.3018, 0.9488], ["O", 0.3611, 0.6043, 0.8429], ["O", 0.9883, 0.9671, 0.8066], ["O", 0.8182, 0.8982, 0.7577], ["O", 0.8374, 0.4373, 0.7953], ["Ti", 0.9056, 0.4752, 0.845], ["Ti", 0.2666, 0.1002, 0.8438], ["O", 0.669, 0.3932, 0.7364], ["O", 0.5899, 0.9838, 0.7407], ["O", 0.5785, 0.2263, 0.7725], ["O", 0.6998, 0.2153, 0.4792], ["O", 0.6262, 0.6287, 0.4526], ["O", 0.7727, 0.158, 0.5988], ["Ti", 0.8853, 0.2952, 0.6152], ["O", 0.5229, 0.2841, 0.6831], ["O", 0.4822, 0.6648, 0.9583], ["O", 0.3218, 0.4633, 0.6559], ["O", 0.538, 0.5326, 0.8964], ["O", 0.8887, 0.3849, 0.9814], ["Hf", 0.2408, 0.5152, 0.5966], ["Hf", 0.2665, 0.4885, 0.7161], ["Ti", 0.3722, 0.3918, 0.5143], ["O", 0.3962, 0.3662, 0.9844], ["O", 0.2277, 0.4809, 0.5297], ["Hf", 0.9385, 0.1656, 0.6977], ["O", 0.3982, 0.0704, 0.755], ["O", 0.7462, 0.5194, 0.9479], ["O", 0.7366, 0.8352, 0.6821], ["O", 0.2124, 0.6814, 0.5679], ["Hf", 0.1361, 0.6336, 0.5132], ["O", 0.1782, 0.4655, 0.8746], ["Hf", 0.3364, 0.7977, 0.7505], ["Ti", 0.0062, 0.9534, 0.8649], ["O", 0.3322, 0.8485, 0.9908], ["O", 0.3724, 0.8737, 0.4477], ["Hf", 0.5462, 0.0659, 0.7952], ["O", 0.0396, 0.8676, 0.6118], ["Hf", 0.4821, 0.4011, 0.6325], ["O", 0.6013, 0.0153, 0.8864], ["O", 0.6723, 0.6566, 0.8296], ["O", 0.8976, 0.4477, 0.643], ["Ti", 0.2567, 0.3652, 0.9067], ["O", 0.522, 0.4275, 0.8137], ["O", 0.8847, 0.329, 0.7226], ["O", 0.2679, 0.4943, 0.7833], ["O", 0.0363, 0.5032, 0.4852]]}, "definitions": "The barrier for holes is the channel's valence edge less the insulator's, and that for electrons is the insulator's conduction edge less the channel's. By our own rule, the glass's valence edge passes over one filled level for every 20 anions, which in oxides usually puts it 0.2 to 0.7 eV under the highest, and with nitrogen can put it further. Its conduction edge passes over up to as many empty levels that are spread over fewer than ten atoms.", "run_times": ["r²SCAN and HSE06 on the channel's crystal in our DFT code (8 atoms): 44 s on 16 vCPUs (Intel Xeon).", "melt, quench and vibrations of the glass with PET-MAD, 6 runs (102 atoms): 1,561 to 2,541 s each on 4 vCPUs (AMD EPYC).", "r²SCAN relaxation of the glass in our DFT code, 6 runs (102 atoms): 176 to 588 s each on 16 vCPUs (AMD EPYC).", "levels of the glass in our DFT code, once with HSE06 and twice with dielectric-dependent PBE0, 6 runs (102 atoms): 340 to 670 s each on 16 vCPUs (AMD EPYC).", "melt and quench of the insulator on the channel with PET-MAD, 10 runs (233 atoms): 431 to 1,116 s each on 16 vCPUs (AMD EPYC, Intel Xeon).", "r²SCAN relaxation of the stack in our DFT code, 10 runs (233 atoms): 306 to 516 s each on 16 vCPUs (AMD EPYC, Intel Xeon)."]}